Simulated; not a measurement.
{"formula": "Mg4Au5Al", "space_group": "P4/mmm", "property": "optical response and colour of a metal", "method": {"name": "r²SCAN", "program": "dft", "known_error": "In our tests on 21 metals, its reflectance near 633 nm missed the measured one by 4 percentage points in the median, but by 19 to 28 in copper, TiN and AuAl₂, and in an earlier test by 38 in VN."}, "notes": ["The spectrum is that of independent particles, without local fields or spin–orbit coupling. The free electrons' damping isn't calculated, but taken as 0.1 eV. The transitions between bands are smeared by 0.1 eV, and their lifetimes, which would smooth peaks and dips, are left out.", "A reflectance is a flat surface's at normal incidence, and the colour is that of its mirror reflection in daylight. They and ε are means over polarisations. The film is free-standing and has that mean ε, and the sunlight is AM1.5G. The sphere is far smaller than the wavelength, and a value for a range is a mean over photon energy.", "r²SCAN puts the filled d bands of Au too high, so any transitions from them begin too low, in a true metal by some tenths of an eV.", "The lowest plasmon is taken as the first energy at which ε₁ rises through zero with an ε₂ under 2, or under 5 if that zero is sharp. The strongest peak of energy loss can lie far higher. Over 8 eV ε₁ often grazes zero, so the plasmon can be many eV wide, and another zero could have counted. Its energy hasn't been tested against measurement."], "structure": {"cell": {"a": 3.227, "c": 16.519}, "sites": [["Mg", "2g", 0, 0, 0.1012], ["Mg", "2g", 0, 0, 0.3035], ["Au", "1c", 0.5, 0.5, 0], ["Au", "2h", 0.5, 0.5, 0.2024], ["Au", "2h", 0.5, 0.5, 0.4088], ["Al", "1b", 0, 0, 0.5]], "relaxed_in": "r²SCAN", "starting_structure": "a calculated one from the Alexandria database"}, "values": {"unscreened_plasma_energy_of_free_electrons_eV": 8.15, "least_unscreened_plasma_energy_over_polarisations_eV": 7.27, "polarisation_of_plasmon_and_onset": "across c", "lowest_plasmon_eV": 14.38, "interband_onset_eV": null, "reflectance_percent": {"450 nm": 87, "550 nm": 87, "633 nm": 86, "650 nm": 86}, "permittivity_at_633_nm": {"ε1": -32, "ε2": 16}, "interband_ε2": {"0.5 eV": 58, "0.75 eV": 25, "1 eV": 24, "1.25 eV": 31, "1.5 eV": 39, "2 eV": 14, "3 eV": 3.0, "5 eV": 2.6}, "plasmonic_quality_−ε1/ε2_at_633_nm": 1.9, "colour_CIELAB": {"L*": 95, "a*": -1, "b*": 0, "C*": 1}, "sunlight_absorbed_by_an_opaque_piece_percent": 15, "daylight_through_a_10_nm_film_percent": 21, "width_of_hyperbolic_range_eV": 0.0, "absorption_of_a_small_sphere_in_water_um2_per_um3": {"400 to 700 nm": 7.2, "700 to 1350 nm": 2.2}, "mean_interband_ε2_from_800_to_2500_nm": 31}, "ground_state": {"method": "r²SCAN", "program": "dft", "energy_above_hull_meV_per_atom": 25, "magnetic_order": "none"}, "notes_on_the_results": {"notes": ["The free electrons' plasma energy is 8.15 eV (8.6 across c and 7.3 along c). The plasmon is given for light polarised across c, where the crystal conducts best. That polarisation's ε₁ first rises through zero at 7.40 eV, but with an ε₂ of 2.5 that is too damped to count as a plasmon. With such a loss a zero counts only if its width is under a fifth of its energy, and this one's width is more than that energy. The lowest zero that is sharp, or has little loss, is the plasmon at 14.38 eV.", "Up to 8 eV, the mean ε₂ of the transitions between bands has local peaks of 39 at 1.5 eV and 3.4 at 5.8 eV. For light polarised across c, the ε₂ of the transitions between bands is already over 1 at 0.3 eV, the lowest energy that is looked at, so no onset is given. A clear window, in which it stays under 1 just above the plasmon, is looked for only where the plasmon lies under 5 eV.", "Between 0.5 and 5 eV, a small sphere of it in water absorbs with its most prominent peak at 4.20 eV, where its cross-section for each volume is 227 μm² per μm³ and ε is −3.3 + 1.9i. The sphere's plasmon needs ε₁ near −3.5 and a small ε₂.", "From 7.40 eV to 7.66 eV, ε₁ is negative for one polarisation and positive for another. But to count as hyperbolic it has to be larger in size than ε₂ in both, and no such range is 0.05 eV wide. Within that stretch it comes nearest at 7.48 eV, where ε is 0.02 + 2.5i across c and −0.09 + 2.5i along c."]}, "run_times": {"this_property": ["r²SCAN single point with independent-particle optics (10 atoms, 392 k-points, 124 bands, k·p interpolation between the k-points): 94 s on 4 vCPUs (AMD EPYC)."]}}